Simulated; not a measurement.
{"formula": "YNiPt2", "space_group": "P4/mmm", "property": "relaxed structure and formation energy", "method": {"name": "r²SCAN", "program": "our DFT code", "known_error": "On magnetic metals in our tests, it missed measured formation enthalpies by 0.08 eV per atom and volumes by 2% on average. Its competing phases and elements may have used any of our builds. Put on one zero, their energies agreed within 0.13 meV per atom in nine of ten, but about one magnetic run in fifty ended in another state."}, "notes": ["A learned potential took the relaxation's first steps, and DFT finished it. No distortion of lower symmetry was looked for, except any that an order of spins or orbitals brings, so the crystal may be unstable against one.", "The values with spin–orbit coupling rest on a further run, with no atom moved and the spins started along c. All the others leave it out. In our tests on six compounds, our DFT code and VASP differed by 0.01 eV per atom on average in the coupling's effect on the formation energy.", "The hull is built from a list of measured and predicted phases of these elements, in the same method. Most of those were relaxed by a learned potential and then loosely by DFT, which in a few left the potential's cell as it was.", "In our tests the cohesive energies of 22 transition metals missed by 0.4 eV per atom on average, and a compound carries its elements' errors in proportion.", "The states at the Fermi level are averaged over about 0.1 eV.", "The formation energy is relative to hcp Y (ferromagnetic in r²SCAN, unlike the real metal; the moments lower that metal by about 40 meV per Y atom), ferromagnetic fcc Ni and fcc Pt.", "Our list of phases has no other structure of this formula, so none was compared.", "r²SCAN can give a metal moments that are too large, or that the real one lacks, and can choose the wrong order."], "values": {"formation_energy_eV_per_atom": -0.811, "energy_above_hull_meV_per_atom": 101, "cohesive_energy_eV_per_atom": 5.84, "band_gap_eV": 0.0, "states_at_fermi_level_per_eV_per_atom": 0.7, "unenhanced_sommerfeld_coefficient_mJ_per_K2_per_mol_of_atoms": 1.64, "density_g_per_cm3": 13.71, "volume_Å3_per_atom": 16.28, "magnetic_order": "ferromagnetic", "kind_of_order_is_decided_in_this_method": true, "net_moment_μB_per_formula_unit": 0.51, "formation_energy_with_spin_orbit_eV_per_atom": -0.781, "band_gap_with_spin_orbit_eV": 0.0, "states_at_fermi_level_with_spin_orbit_per_eV_per_atom": 0.66, "dimensions_of_bonding": 3, "is_polar": false, "nearest_neighbours_Å": {"Ni–Pt": 2.84, "Y–Pt": 2.84}, "neighbours": {"Y": "8 Pt at 2.84 Å and 4 Ni at 2.85 Å [cuboctahedron]", "Ni": "8 Pt at 2.84 Å and 4 Y at 2.85 Å [cuboctahedron]", "Pt": "4 Y at 2.84 Å, 4 Ni at 2.84 Å and 4 Pt at 2.85 Å [cuboctahedron]"}, "shortest_distances_of_other_pairs_Å": {"Y–Y": 4.0, "Ni–Ni": 4.0}, "lowest_mixture_of_other_formulas": [{"formula": "YPt2", "space_group": "Cmcm", "share_of_atoms": 0.75, "formation_energy_eV_per_atom": -1.216, "structure_is_from": "our own calculations"}, {"formula": "Ni", "share_of_atoms": 0.25}], "energy_above_that_mixture_meV_per_atom": 101}, "structure": {"cell": {"a": 4.035, "c": 3.999}, "sites": [["Y", "1a", 0, 0, 0], ["Ni", "1c", 0.5, 0.5, 0], ["Pt", "2e", 0, 0.5, 0.5]], "relaxed_in": "r²SCAN", "before_relaxation": {"source": "a calculated one from the Alexandria database", "space_group": "P4/mmm", "cell": {"a": 4.067, "c": 4.044}, "sites": [["Y", "1a", 0, 0, 0], ["Ni", "1c", 0.5, 0.5, 0], ["Pt", "2e", 0, 0.5, 0.5]]}}, "notes_on_the_results": {"notes": ["The YPt₂ in the mixture lies 45 meV per atom below a measured form, which is in space group Fd-3m (COD 2310882)."]}, "run_times": {"relaxation_and_ground_state": ["The learned potential PET-OMat, first guess at the structure, which DFT may not use (4 atoms): 10 s on 4 vCPUs (Intel Xeon).", "Our DFT code, r²SCAN single point, 11 runs: from 11 s (4 atoms, 432 k-points, light settings) to 64 s (16 atoms, 144 k-points, spin-polarised, light settings) on 4 vCPUs (Intel Xeon), summing to 5.7 min.", "Our DFT code, r²SCAN single point (16 atoms, 864 k-points, spin-polarised): 54 s on 16 vCPUs (Intel Xeon).", "Our DFT code, r²SCAN relaxation (4 atoms, 588 k-points, spin-polarised, 5 steps): 35 s on 4 vCPUs (Intel Xeon).", "Our DFT code, r²SCAN relaxation, 5 runs (spin-polarised): from 15 s (8 atoms, 7×7×7 k-mesh, 5 steps) to 2.2 min (16 atoms, 864 k-points, 5 steps) on 16 vCPUs (Intel Xeon), summing to 3.5 min.", "Our DFT code, r²SCAN single point with band energies (4 atoms, 3,456 k-points, bands at 307 k-points, spin-polarised): 27 s on 16 vCPUs (Intel Xeon).", "Our DFT code, r²SCAN single point with density of states (4 atoms, 2,000 k-points, spin-polarised): 50 s on 4 vCPUs (Intel Xeon).", "Our DFT code, r²SCAN+SOC single point with density of states (4 atoms, 2,000 k-points): 26 s on 16 vCPUs (Intel Xeon).", "Together these used 1.9 vCPU-hours."]}}